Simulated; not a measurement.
{"reaction": "Sr(OH)2 → Sr(OH) + OH", "what": "Loss of OH from dihydroxostrontium as a radical, in the gas", "ligands": {"OH": "hydroxo"}, "about": "Each species is calculated as one uncharged molecule in vacuum, in its lowest form found, whatever its form in a real solid, liquid or vapour. Molecules are chosen to fill series, and some have never been made.", "series": ["Loss of OH from M(OH)2 as a radical, in the gas", "Loss of X from SrX2 as a radical, in the gas"], "method": {"program": "The DFT code, in Gaussian basis sets, with all electrons and scalar relativity (X2C).", "structures": "Shapes, conformers and spins were searched with the learned potential OrbMol-v2. The lowest few of each spin were then relaxed in PBE0-D3(BJ), which also gave the harmonic vibrations. That used x2c-TZVPPall on C and H, and the energies' basis on other atoms.", "energies": "Single points on those structures, each with a search for lower electronic states, in x2c-TZVPPall (quadruple zeta from K on) with added diffuse functions, and with no counterpoise correction. Open shells are unrestricted, and so is a singlet where that lowers it. Each species has the spin that is lowest in ωB97M-V, which is the main method. ωB97M(2) is a double hybrid.", "CCSD(T)": "On restricted Hartree–Fock orbitals, in x2c-TZVPPall, plus MP2's change on going to x2c-QZVPPall with added diffuse functions. Hf to Hg instead have cc-pwCVTZ-PP and cc-pwCVQZ-PP, with core potentials. The valence is correlated, with any shells just under it, and the rest is frozen. It isn't extrapolated to a complete basis.", "thermal_terms": "An ideal gas at 1 bar, of rigid rotors with PBE0-D3(BJ)'s unscaled harmonic vibrations. The entropy of modes under about 100 cm⁻¹ is damped by Grimme's formula. Only one conformer counts, so entropies and free energies of floppy molecules are rough. All the methods share these terms, and the spin–orbit shift.", "charges_and_bond_orders": "Intrinsic charges and spin populations come from the DFT code's own form of intrinsic atomic orbitals, and bond orders are Wiberg–Mayer indices in similar orbitals.", "spin_orbit_coupling": "Its shift is that of self-consistent two-component PBE0, in a triple-zeta basis with spin–orbit core potentials on heavy atoms. A light degenerate radical has its first-order lowering instead, and a free F, Cl or Br atom has its hydride's shift plus that lowering (an atom's from the DFT code's built-in PBE atom)."}, "check_against_measurements": "This reaction counts as unchecked, as the check had too few cases like it. On 36 measured main-group bond enthalpies (nearly all to H, halogens or alkyls, and none of them to Ga or In), ωB97M-V is off by a mean of 10 kJ/mol (3.1%), and passes the marks that were set beforehand.", "check_of_the_search": "Of 139 random reactions that were searched again, with 2.5 times the effort and other random starts, 0 of 263 species and 2 of 32 saddles came out over 4 kJ/mol lower. The largest fall in a barrier was 41 kJ/mol (13%). The reaction enthalpies moved by a mean of 0.1 kJ/mol (0.04%). That leaves out 1 whose repeat hadn't ended.", "products_less_reactants": {"enthalpy_at_298_K_kJ_per_mol": {"ωB97M-V": 441.2, "PBE0-D3(BJ)": 416.6, "r²SCAN-D4": 425.5, "ωB97M(2)": 428.7, "CCSD(T)": 435.3}, "agreement": "The 5 values agree on its sign. They span 25 kJ/mol, or 6% of ωB97M-V's.", "its_parts_kJ_per_mol": {"ωB97M-V electronic energy": 448.1, "spin–orbit shift": -0.8, "PBE0-D3(BJ) zero-point energy": -10.0, "heating to 298 K": 3.9}, "PBE0-D3(BJ)_entropy_at_298_K_J_per_mol_K": 133, "ωB97M-V_Gibbs_energy_at_1_bar_kJ_per_mol": {"298 K": 402, "500 K": 374, "700 K": 347}, "D3(BJ)_dispersion's_part_of_PBE0's_value_kJ_per_mol": 0.8}, "the_broken_bond_in_PBE0-D3(BJ)": {"ligand": "OH", "distances_Å": {"Sr–O": 2.152}, "bond_order": 0.35, "relaxed_force_constant_N_per_m": 200, "ligand's_intrinsic_charge_e": -0.96, "ligand's_Bader_charge_e": -0.83, "electronic_energy_to_part_the_unrelaxed_fragments_kJ_per_mol": 426, "their_relaxation_afterwards_kJ_per_mol": {"the rest": -3, "the ligand": -1}}, "ceilings_on_the_rate": {"method": "A rough ceiling, as no path was searched: the equilibrium constant, times the rate at which the two products would rejoin if every collision of hard spheres 5 Å across did so, and at most kT/h. A barrier to rejoining, a change of spin or the need to line up makes the real rate lower, perhaps by powers of ten. It's the forward rate alone, in the high-pressure limit, so a small molecule at a reactor's pressure can be far slower, and a surface far faster. The rates aren't checked against measurements, and an error of 10 kJ/mol changes one 8-fold at 300 °C. The methods share their entropies, whose error can be tenfold too, and isn't in the spread.", "200 °C": {"log10_of_the_rate_per_s": {"ωB97M-V": -31.7, "PBE0-D3(BJ)": -29.0, "r²SCAN-D4": -30.0, "ωB97M(2)": -30.3, "CCSD(T)": -31.1}, "spread_across_methods_in_powers_of_ten": 2.7, "in_ωB97M-V": {"set_by": "the products' parting", "ΔH_kJ_per_mol": 441, "log10_of_the_prefactor_of_exp(−ΔH/RT)_per_s": 17.0}}, "300 °C": {"log10_of_the_rate_per_s": {"ωB97M-V": -23.2, "PBE0-D3(BJ)": -21.0, "r²SCAN-D4": -21.8, "ωB97M(2)": -22.1, "CCSD(T)": -22.7}, "spread_across_methods_in_powers_of_ten": 2.2, "in_ωB97M-V": {"set_by": "the products' parting", "ΔH_kJ_per_mol": 440, "log10_of_the_prefactor_of_exp(−ΔH/RT)_per_s": 16.9}}, "400 °C": {"log10_of_the_rate_per_s": {"ωB97M-V": -17.3, "PBE0-D3(BJ)": -15.4, "r²SCAN-D4": -16.1, "ωB97M(2)": -16.3, "CCSD(T)": -16.8}, "spread_across_methods_in_powers_of_ten": 1.9, "in_ωB97M-V": {"set_by": "the products' parting", "ΔH_kJ_per_mol": 440, "log10_of_the_prefactor_of_exp(−ΔH/RT)_per_s": 16.8}}}, "species": [{"species": "Sr(OH)2", "name": "dihydroxostrontium", "formula": "H2O2Sr", "spin": "singlet", "starts_relaxed": {"by the learned potential": 32, "by DFT, until clearly higher": 3}, "in_PBE0-D3(BJ)": {"bonds_to_the_centre": [{"ligand": "OH", "count": 2, "distances_Å": {"Sr–O": 2.152}, "bond_order": 0.35, "relaxed_force_constant_N_per_m": 200, "ligand's_intrinsic_charge_e": -0.96}], "angles_degrees": {"O–Sr–O": [142]}, "centre's_charge_e": {"intrinsic": 1.93, "Bader": 1.67}, "dipole_moment_D": 3.21, "highest_filled_level_eV": -6.85, "orbital_gap_eV": 5.63, "zero_point_energy_kJ_per_mol": 63.9, "entropy_at_298_K_J_per_mol_K": 300, "strongest_harmonic_infrared_bands_[cm⁻¹,km/mol]": [[401, 265], [409, 253], [418, 4], [505, 316], [3988, 59]], "atoms_Å": "Sr 0.000 0.000 0.000; O -0.152 -0.134 -2.142; H -0.362 -0.250 -3.064; O -1.096 -0.393 1.809; H -1.694 -0.620 2.515"}}, {"species": "Sr(OH)", "name": "hydroxostrontium", "formula": "HOSr", "spin": "doublet", "⟨S²⟩_in_ωB97M-V": 0.75, "starts_relaxed": {"by the learned potential": 8, "by DFT, until clearly higher": 3}, "in_PBE0-D3(BJ)": {"bonds_to_the_centre": [{"ligand": "OH", "count": 1, "distances_Å": {"Sr–O": 2.089}, "bond_order": 0.37, "relaxed_force_constant_N_per_m": 249, "ligand's_intrinsic_charge_e": -0.98}], "centre's_charge_e": {"intrinsic": 0.98, "Bader": 0.82}, "centre's_intrinsic_spin_population": 0.98, "dipole_moment_D": 1.12, "highest_filled_level_eV": -3.65, "orbital_gap_eV": 2.06, "zero_point_energy_kJ_per_mol": 31.3, "entropy_at_298_K_J_per_mol_K": 249, "strongest_harmonic_infrared_bands_[cm⁻¹,km/mol]": [[353, 135], [544, 96], [3987, 60]], "atoms_Å": "Sr 0.000 0.000 0.000; O -0.431 1.360 -1.526; H -0.628 1.980 -2.222"}}, {"species": "OH", "name": "hydroxyl radical", "formula": "HO", "smiles": "[OH]", "spin": "doublet", "⟨S²⟩_in_ωB97M-V": 0.753}], "run_times": ["search over shapes, conformers and spins, with the learned potential OrbMol-v2, 3 runs (2 to 5 atoms): 12 to 24 s each on 4 vCPUs (AMD EPYC, Intel Xeon).", "PBE0-D3(BJ) relaxations and vibrations, in the DFT code, 3 runs (2 to 5 atoms): 5 to 145 s each on 4 vCPUs (AMD EPYC).", "single points in four functionals, with PBE0's charges and bond orders, in the DFT code, 3 runs (2 to 5 atoms): 8 to 102 s each on 4 vCPUs (AMD EPYC).", "PBE0 single points without and with spin–orbit coupling, in the DFT code, 3 runs (2 to 5 atoms): 4 to 23 s each on 4 vCPUs (AMD EPYC).", "CCSD(T) in a triple-zeta basis, and MP2 in a quadruple-zeta one, in the DFT code (5 atoms): 19 s on 8 vCPUs (AMD EPYC).", "CCSD(T) in a triple-zeta basis, and MP2 in a quadruple-zeta one, in the DFT code, 2 runs (2 to 3 atoms): 3 to 33 s each on 4 vCPUs (AMD EPYC).", "PBE0-D3(BJ) single points of the two unrelaxed fragments, in the DFT code (3 atoms): 12 s on 4 vCPUs (AMD EPYC)."]}